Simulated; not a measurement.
{"formula": "SrS3O9", "space_group": "P2_1", "property": "band gap", "method": {"name": "HSE06, without phonons or spin–orbit coupling, but for the values that name the coupling", "program": "dft"}, "notes": ["Coordinates of k are in the reciprocal axes of the conventional cell."], "caution": "The crystal's structure or ground state is in some doubt; see the notes after the results.", "values": {"band_gap_eV": 5.02, "gap_type": "indirect", "valence_top_at": "zone-boundary point k = (0, 0, 0.5)", "conduction_bottom_at": "zone-boundary point k = (0.5, 0, −0.5)", "least_direct_gap_eV": 5.09, "least_direct_gap_at": "zone-boundary point k = (0, 0, 0.5)", "band_gap_with_spin_orbit_eV": 5.01}, "structure": {"cell": {"a": 7.148, "b": 7.63, "c": 8.639, "beta": 125.76}, "sites": [["Sr", "2a", 0.072, 0, 0.3409], ["S", "2a", 0.055, 1.0012, 0.7429], ["S", "2a", 0.3063, 0.3975, 0.2221], ["S", "2a", 0.4626, 0.8457, 0.178], ["O", "2a", 0.0729, 0.8232, 0.6951], ["O", "2a", 0.2013, 0.5246, 0.3095], ["O", "2a", 0.1754, 0.4395, 1.0213], ["O", "2a", 0.0475, 0.1339, 0.6187], ["O", "2a", 0.2781, 0.2213, 0.2657], ["O", "2a", 0.2167, 1.0451, 0.9436], ["O", "2a", 0.3544, 0.854, 0.2761], ["O", "2a", 0.335, 0.4553, 0.7405], ["O", "2a", 0.5417, 0.46, 0.332]], "relaxed_in": "r²SCAN", "starting_structure": "a calculated one from the Alexandria database"}, "ground_state": {"method": "r²SCAN", "program": "dft", "energy_above_hull_meV_per_atom": 21, "band_gap_eV": 3.75, "magnetic_order": "none"}, "notes_on_the_results": {"notes": ["The gap with spin–orbit coupling is HSE06's, less the 0.01 eV that the coupling takes from the gap in r²SCAN on this structure.", "The remaining notes are on the crystal's structure and ground state.", "The crystal's relaxation moved far from the starting structure."], "on_the_method": {"known_error": "In our tests on crystals other than halides to which it gave 4 to 6 eV, HSE06 missed 14 measured band gaps by 0.4 eV on average, nearly always too narrow, and 28 edges of absorption by as much, either way."}}, "run_times": {"this_property": ["HSE06 single point with band energies (26 atoms, 20 k-points, bands at 6 k-points): 45 s on 16 vCPUs (AMD EPYC).", "r²SCAN+SOC single point with band energies (26 atoms, 30 k-points, with a search for the band edges over many further k-points): 3.1 min on 16 vCPUs (AMD EPYC).", "Together these used 61 vCPU-minutes.", "Of these, the runs added for a study of the band edges with spin–orbit coupling (methods run: r²SCAN+SOC) used 49 vCPU-minutes.", "A calculation may also rest on runs that weren't added for it."]}}